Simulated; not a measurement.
{"formula": "BaYb2CuO5", "space_group": "Pnma", "property": "a calculation that gave no result", "of": "the elastic constants, and the bulk, shear and Young's moduli, in a hybrid", "method": {"name": "small strains in a hybrid, starting from the crystal as relaxed in r²SCANh", "program": "dft", "in_general": "The crystal is strained slightly along each independent direction, in the hybrid that relaxed it and its own magnetic order. Each cell's atoms are relaxed on a coarse k-mesh, and r²SCAN's change of stress on a fine one corrects for that, except in a magnetic or correlated insulator, or where a strain nearly closes r²SCAN's gap. The moduli are Hill's means at 0 K. The DFT code relaxes the crystal and each strained cell's atoms, and gives the stresses. Our own scripts combine them and fit the constants."}, "notes": ["Its times may leave out other runs that it had begun."], "structure": {"cell": {"a": 12.009, "b": 5.592, "c": 7.055}, "sites": [["Ba", "4c", 0.096, 0.25, 0.0698], ["Yb", "4c", 0.2124, 0.25, 0.6163], ["Yb", "4c", 0.4262, 0.25, 0.8969], ["Cu", "4c", 0.3396, 0.25, 0.2843], ["O", "4c", 0.399, 0.25, 0.5842], ["O", "8d", 0.068, 0.5053, 0.6627], ["O", "8d", 0.2281, 0.0032, 0.3583]], "relaxed_in": "r²SCANh", "starting_structure": "a measured one from the Crystallography Open Database"}, "notes_on_the_results": {"notes": ["The electrons did not reach self-consistency."]}, "run_times": {"this_calculation": ["r²SCANh relaxation in a fixed cell for the elastic constants, with its SCF unconverged, 2 runs (36 atoms, 16 k-points, spin-polarised): 5.2 to 5.3 min each on 32 vCPUs."]}}